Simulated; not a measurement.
{"formula": "Ho3InS6", "space_group": "Pnnm", "property": "orbital make-up of the electronic states", "method": {"name": "r²SCAN, with Löwdin's projections of the states", "program": "our DFT code", "known_error": "In our tests on 61 crystals, our DFT code and VASP agreed within 0.05 eV on a centre and 1 point on a share nine times in ten, but another choice of orbitals often changes a share by 10 to 60% of itself, and typically moves a centre by 0.1 eV, or by 0.3 for an early metal's d and 0.7 for a metal's p."}, "notes": ["Our DFT code projects the states on free atoms' orbitals, made orthogonal by Löwdin's method, and our own script averages over energy, so counts and shares are approximate.", "A shell's centre is the mean energy of the middle 80% of its filled states, over all its element's atoms, and its marks are the means around their 10% and 90% points. Its count includes its share of the bonds, so a formally empty shell has one too.", "Energies are from the valence-band top, and states are counted down to −17 eV. A shell may have gaps between its marks, so its centre is a mean and needn't be a level. Weight in a distant band can pull a mark far out, and the centre too.", "The shares of the highest filled and the lowest empty state are means over any states that are degenerate with them. Those within 0.3 eV can differ, since a flatter band nearby can outweigh that state.", "The rest of the states lies in shells that aren't named, such as most elements' outer s, or in no orbital, as between the atoms. Most metals' empty p shells aren't projected on, so their neighbours' counts and shares take in part of that weight.", "The d shell of Ho is wide enough to take in part of the neighbours' states, so its weight in the filled states can be too high.", "These states are calculated without spin–orbit coupling, which would split In 5p.", "The remaining notes are on the crystal's structure and ground state.", "Ho is calculated as trivalent, with its 4f electrons held in the core, so their moment and levels are left out. Its PAW file is pslibrary's, regenerated with an added f projector that was set by agreement with VASP.", "The gap in r²SCAN is typically 20 to 30% too narrow, by our tests."], "structure": {"cell": {"a": 13.423, "b": 16.407, "c": 3.82}, "sites": [["Ho", "4g", 0.2491, 0.1073, 0], ["Ho", "4g", 0.3103, 0.854, 0], ["Ho", "4g", 0.4612, 0.2754, 0], ["In", "2a", 0, 0, 0], ["In", "2c", 0, 0.5, 0], ["S", "4g", 0.1116, 0.8817, 0], ["S", "4g", 0.1127, 0.254, 0], ["S", "4g", 0.1821, 0.7129, 0], ["S", "4g", 0.1928, 0.4792, 0], ["S", "4g", 0.4034, 0.5871, 0], ["S", "4g", 0.4802, 0.1052, 0]], "relaxed_in": "r²SCAN", "starting_structure": "a calculated one from the Materials Project"}, "values": {"filled_shells": {"Ho 5d": {"electrons_per_atom": 1.8, "centre_eV": null, "lower_mark_eV": null, "upper_mark_eV": -1.1}, "In 5s": {"electrons_per_atom": 0.9, "centre_eV": -6.34, "lower_mark_eV": -12.9, "upper_mark_eV": -2.7}, "In 5p": {"electrons_per_atom": 1.6, "centre_eV": null, "lower_mark_eV": null, "upper_mark_eV": -1.7}, "S 3p": {"electrons_per_atom": 4.7, "centre_eV": -2.37, "lower_mark_eV": -4.4, "upper_mark_eV": -0.7}}, "shares_within_0.3_eV_of_the_valence_band_top_percent": {"S 3p": 91, "Ho 5d": 4, "In 5p": 1, "the rest": 3}, "shares_within_0.3_eV_of_the_conduction_band_bottom_percent": {"Ho 5d": 80, "S 3p": 10, "In 5s": 1, "the rest": 8}, "shares_of_the_highest_filled_state_percent": {"S 3p": 94, "Ho 5d": 3, "the rest": 3}, "shares_of_the_lowest_empty_state_percent": {"Ho 5d": 82, "S 3p": 8, "In 5s": 1, "the rest": 9}}, "ground_state": {"method": "r²SCAN", "program": "our DFT code", "energy_above_hull_meV_per_atom": 14, "magnetic_order_without_4f_moments": "none"}, "notes_on_the_results": {"notes": ["Part of Ho 5d lies far down, among the s bands, which pull its lower mark down to −12.0 eV, and can pull its centre too, which comes out at −3.76 eV, so neither is given as a value.", "Part of In 5p lies far down, among the s bands, which pull its lower mark down to −12.6 eV, and can pull its centre too, which comes out at −6.43 eV, so neither is given as a value.", "The remaining notes are on the crystal's structure and ground state.", "The crystal's relaxation began in space group P2_12_12 with 40 atoms in the primitive cell, and ended within 0.03 Å of the higher symmetry of space group Pnnm."]}, "run_times": {"this_property": ["Our DFT code, r²SCAN single point with density of states (40 atoms, 63 k-points, 300-point k-mesh for the density of states): 2.6 min on 16 vCPUs (AMD EPYC)."]}}